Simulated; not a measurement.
{"formula": "TiTaP", "space_group": "Pnma", "property": "optical response and colour of a metal", "method": {"name": "r²SCAN", "program": "dft", "known_error": "In our tests on 21 metals, its reflectance near 633 nm missed the measured one by 4 percentage points in the median, but by 19 to 28 in copper, TiN and AuAl₂, and in an earlier test by 38 in VN."}, "notes": ["The spectrum is that of independent particles, without local fields or spin–orbit coupling. The free electrons' damping isn't calculated, but taken as 0.1 eV. The transitions between bands are smeared by 0.1 eV, and their lifetimes, which would smooth peaks and dips, are left out.", "A reflectance is a flat surface's at normal incidence, and the colour is that of its mirror reflection in daylight. They and ε are means over polarisations. The film is free-standing and has that mean ε, and the sunlight is AM1.5G. The sphere is far smaller than the wavelength, and a value for a range is a mean over photon energy.", "The lowest plasmon is taken as the first energy at which ε₁ rises through zero with an ε₂ under 2, or under 5 if that zero is sharp. The strongest peak of energy loss can lie far higher. Over 8 eV ε₁ often grazes zero, so the plasmon can be many eV wide, and another zero could have counted. Its energy hasn't been tested against measurement."], "values": {"unscreened_plasma_energy_of_free_electrons_eV": 3.13, "least_unscreened_plasma_energy_over_polarisations_eV": 2.81, "polarisation_of_plasmon_and_onset": "along a", "lowest_plasmon_eV": 21.0, "interband_onset_eV": null, "reflectance_percent": {"450 nm": 52, "550 nm": 55, "633 nm": 56, "650 nm": 56}, "permittivity_at_633_nm": {"ε1": 3.0, "ε2": 26}, "interband_ε2": {"0.5 eV": 66, "0.75 eV": 45, "1 eV": 34, "1.25 eV": 30, "1.5 eV": 29, "2 eV": 25, "3 eV": 15, "5 eV": 9.3}, "colour_CIELAB": {"L*": 79, "a*": 0, "b*": 3, "C*": 3}, "sunlight_absorbed_by_an_opaque_piece_percent": 43, "daylight_through_a_10_nm_film_percent": 19, "width_of_hyperbolic_range_eV": 0.0, "absorption_of_a_small_sphere_in_water_um2_per_um3": {"400 to 700 nm": 13, "700 to 1350 nm": 4.4}, "mean_interband_ε2_from_800_to_2500_nm": 38}, "structure": {"cell": {"a": 6.601, "b": 3.429, "c": 8.15}, "sites": [["Ti", "4c", 0.0323, 0.25, 0.1691], ["Ta", "4c", 0.1457, 0.25, 0.5613], ["P", "4c", 0.2575, 0.25, 0.8549]], "relaxed_in": "r²SCAN", "starting_structure": "a calculated one from the Open Quantum Materials Database"}, "ground_state": {"method": "r²SCAN", "program": "dft", "energy_above_hull_meV_per_atom": 1, "magnetic_order": "none"}, "notes_on_the_results": {"notes": ["The free electrons' plasma energy is 3.13 eV (3.3 along a, 2.8 along b and 3.3 along c). The plasmon is given for light polarised along a, where the crystal conducts best. That polarisation's ε₁ first rises through zero at 1.15 eV, but with an ε₂ of 33 that is too damped to count as a plasmon. The lowest zero that is sharp, or has little loss, is the plasmon at 21.00 eV.", "For light polarised along a, the ε₂ of the transitions between bands is already over 1 at 0.3 eV, the lowest energy that is looked at, so no onset is given. A clear window, in which it stays under 1 just above the plasmon, is looked for only where the plasmon lies under 5 eV.", "At 633 nm, depending on the polarisation, it reflects 56% along a, 57% along b and 55% along c, a contrast of 3 points by the unrounded values.", "The absorption of a small sphere of it in water has no strong, clear peak between 0.5 and 5 eV, but rises to 48 μm² per μm³ by 5 eV. The sphere's plasmon needs ε₁ near −3.5 and a small ε₂.", "From 2.13 eV to 3.63 eV, ε₁ is negative for one polarisation and positive for another, and that is the widest of several such stretches. But to count as hyperbolic it has to be larger in size than ε₂ in both, and no such range is 0.05 eV wide. Within that stretch it comes nearest at 3.46 eV, where ε is −2.1 + 15i along a, −0.61 + 15i along b and 2.0 + 14i along c."]}, "run_times": {"this_property": ["r²SCAN single point with independent-particle optics (12 atoms, 320 k-points, 160-point k-mesh for the optics, 161 bands, k·p interpolation between the k-points): 1.9 min on 4 vCPUs (AMD EPYC)."]}}